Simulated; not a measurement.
{"formula": "Sr2GaTaO6", "space_group": "I4/m", "property": "point defect", "of": {"defect": "La on Sr's site"}, "method": {"name": "HSE06 supercell at one k-point, with the atoms held where r²SCAN left them after a search in PBEsol, and corrected for its size", "program": "VASP 6.6.1, with our DFT code for the band gap and the permittivities, and pydefect 0.10.1 for the correction", "known_error": "Twenty donors' levels were 0.13 eV from measured ones on average, but the eight deeper than 0.1 eV were 0.3 off and the worst 1.2."}, "notes": ["Charges from +1 to −1 were calculated, in a supercell of 60 atoms whose images lie 9.6 Å apart. There, at one mean-value k-point, away from Γ, VASP relaxed twelve defect structures with PBEsol, and then, with r²SCAN, the best at each charge that the defect held. A relaxation stops, often at its first step in the second functional, once it is predicted to gain under 4 meV more in the first or 8 meV in the second, and that gain is counted. One that runs out of steps may have up to 50 meV left. The size correction (after Kumagai and Oba) uses a static permittivity of 25 to 27 by axis.", "Where La has a partly filled d or f shell, its levels are less sure, since its structures and spins come from semilocal functionals, and a hybrid too can misplace such a shell.", "Each charge's spin was chosen at a k-point that splits degenerate levels, and in PBEsol unless another came close there, so a higher one may be the true one. Only the nearest neighbours are listed, so longer bonds may be left out.", "In such a compound of Ta, HSE06's gap may be too wide as well as too narrow, and the levels' depths err with it.", "The remaining notes are on the crystal's structure and ground state.", "In a wide-gap oxide of Ti, V, Nb, Ta, Mo or W, the gap in r²SCAN is typically 0 to 15% below the measured edge of absorption, by our tests.", "With spin–orbit coupling a gap in r²SCAN is usually too narrow, so it needn't be nearer the real one than the gap without."], "caution": "Some of these results are doubtful; see the notes after them.", "values": {"host_band_gap_eV": 5.66, "stable_charges": null, "transition_levels": [{"charges": "+1/0", "above_valence_band_eV": null, "below_conduction_band_eV": null}, {"charges": "0/-1", "above_valence_band_eV": null, "below_conduction_band_eV": null}]}, "structure": {"cell": {"a": 5.561, "c": 7.927}, "sites": [["Sr", "4d", 0, 0.5, 0.25], ["Ga", "2a", 0, 0, 0], ["Ta", "2b", 0, 0, 0.5], ["O", "4e", 0, 0, 0.2503], ["O", "8h", 0.2222, 0.2777, 0]], "relaxed_in": "r²SCAN", "starting_structure": "a measured one from the Crystallography Open Database"}, "ground_state": {"method": "r²SCAN", "program": "our DFT code", "energy_above_hull_meV_per_atom": 0, "magnetic_order": "none"}, "notes_on_the_results": {"notes": ["VASP then ran HSE06 on three of the defect's structures and on the perfect cell, with the atoms held. Those are the states that were stable in r²SCAN or might become so, with any other spin that lay lowest in PBEsol but that neither of the two could hold, and the hybrid hasn't tested any other charge. The valence-band top is the perfect cell's highest level, moved by r²SCAN's step from its k-point to the true top, and the gap of 5.7 eV is HSE06's by our DFT code. These values leave out spin–orbit coupling, which narrows the ground state's gap by 0.11 eV.", "As the Fermi level rises through the gap, the defect's charge seems to go from +1 to 0, then −1. (+1/0) isn't settled: at a charge of 0, the study in r²SCAN, with self-interaction taken out, traps its electron, and the hybrid binds it less than that study does, and by under 0.6 eV if at all, on a structure from that study. Whatever that state's energy, the charges +1 and −1 cross 5.46 eV above the valence-band top and 0.21 eV below the conduction-band bottom, so the donor level is at least that deep. (0/−1) isn't settled: at a charge of 0, the study in r²SCAN, with self-interaction taken out, traps its electron, and the hybrid binds it less than that study does, and by under 0.6 eV if at all, on a structure from that study. The charge of −1 may not be stable at all, since the state at a charge of 0 may lie lower.", "Counting from the valence-band top, the study from r²SCAN's energies, in the same gap, has (+1/0) at 4.87 eV. That study's energy at a charge of 0 isn't plain r²SCAN's, whose self-interaction tends to spread a carrier. The trapped electron's energy is taken from its orbital, as calculated in the same structure without that carrier.", "At a charge of +1, it has 12 O at 2.56 to 2.94 Å, where Sr had 12 O at 2.64 to 2.95 Å. At a charge of −1, with two unpaired electrons and 78% of the atoms' spin on three Ta, it has 12 O at 2.55 to 3.08 Å, where Sr had 12 O at 2.64 to 2.95 Å.", "With self-interaction taken out, the study in r²SCAN traps an electron 0.79 eV from the conduction-band bottom, at a charge of 0. Methods can differ by half an eV or more on such a carrier, even on one structure.", "These further numbers aren't settled. A state at a charge of 0 isn't counted, since a carrier is bound less than in r²SCAN with its self-interaction taken out. If it is counted, then by HSE06's own states, at +1, 0 and −1, (+1/0) lies 0.36 eV below the conduction-band bottom, and (0/−1) lies 0.06 eV below the conduction-band bottom.", "No starting structure put a second electron into the first one's distortion, so a state with two may lie lower than any here, which would deepen its level or add one."]}, "run_times": {"this_property": ["Our DFT code, HSE06 single point with band energies (10 atoms, 4×4×4 k-mesh, bands at 3 k-points): 24 s on 16 vCPUs (AMD EPYC).", "Our DFT code, r²SCAN single point with band energies (10 atoms, 6×6×6 k-mesh, bands at 4 k-points): 11 s on 4 vCPUs (AMD EPYC).", "Our DFT code, r²SCAN DFPT Γ-point phonons, permittivity and Born charges with their ground state (10 atoms, 4×4×4 k-mesh, further k-points of its own for the field's response): 21 s on 16 vCPUs (Intel Xeon).", "pydefect, finite-size charge corrections, 19 runs: 2 to 3 s each on 4 vCPUs, summing to 46 s.", "Its runs, timed or not, include those on the perfect crystal, and the semilocal search for the defect's structures."]}}